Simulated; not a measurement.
{"formula": "Ho2CrS4", "space_group": "Pca2_1", "property": "Bader charges", "method": {"name": "r²SCAN, with Bader's analysis of the density", "program": "our DFT code", "known_error": "In our tests on ten compounds of lanthanides with 4f in the core, our DFT code's charge on the lanthanide was 0.03 to 0.08 e higher than VASP's, and no other element's differed by more."}, "notes": ["Sites are numbered by element in the order of the structure's list, and are given only where an element's atoms differ by 0.05 e or more.", "A Bader charge is not an oxidation state: in a salt it's usually smaller, and in an alloy it also counts how the atoms share the space.", "Our own script averages the atoms' charges, and gives any maximum of the density on a bond between two like atoms of a non-metal or metalloid to those atoms.", "The remaining notes are on the crystal's structure and ground state.", "Ho is calculated as trivalent, with its 4f electrons held in the core, so their moment and levels are left out. Its PAW file is pslibrary's, regenerated with an added f projector that was set by agreement with VASP.", "r²SCAN can choose the wrong magnetic order, or give one to a crystal that really has none.", "r²SCAN puts the magnetic metals Cr, Fe and Co too low in energy beside many of their compounds, so this crystal's energy above the hull may be too high."], "caution": "The crystal's structure or ground state is in some doubt; see the notes after the results.", "values": {"mean_charges_e": {"Ho": 1.97, "Cr": 1.22, "S": -1.29}, "charges_of_unlike_sites_e": {"S1": -1.32, "S2": -1.33, "S3": -1.27, "S4": -1.29, "S5": -1.26, "S6": -1.28, "S7": -1.28, "S8": -1.29}, "mean_basin_volumes_Å3": {"Ho": 15.1, "Cr": 12.0, "S": 26.2}}, "structure": {"cell": {"a": 12.547, "b": 7.486, "c": 12.506}, "sites": [["Ho", "4a", 0.1078, 0.1127, 0], ["Ho", "4a", 0.1283, 0.6142, 0.3607], ["Ho", "4a", 0.1352, 0.3641, 0.6925], ["Ho", "4a", 0.1345, 0.8642, 0.6958], ["Cr", "4a", 0.1104, 0.614, 0.9927], ["Cr", "4a", 0.1271, 0.116, 0.3638], ["S", "4a", 0.0084, 0.1158, 0.8079], ["S", "4a", 0.028, 0.6142, 0.5551], ["S", "4a", 0.0274, 0.6168, 0.8172], ["S", "4a", 0.0519, 0.1162, 0.5472], ["S", "4a", 0.2091, 0.1129, 0.188], ["S", "4a", 0.2112, 0.6149, 0.1631], ["S", "4a", 0.2251, 0.853, 0.9149], ["S", "4a", 0.2393, 0.3496, 0.908]], "relaxed_in": "r²SCAN", "starting_structure": "a calculated one from the Materials Project"}, "ground_state": {"method": "r²SCAN", "program": "our DFT code", "energy_above_hull_meV_per_atom": 24, "magnetic_order_without_4f_moments": "antiferromagnetic"}, "notes_on_the_results": {"notes": ["The remaining notes are on the crystal's structure and ground state.", "Without a U, the gap in r²SCAN of a compound with moments on an open d shell can be several times too narrow."]}, "run_times": {"this_property": ["Our DFT code, r²SCAN single point with Bader charges (56 atoms, 45 k-points, spin-polarised): 4.0 min on 16 vCPUs (AMD EPYC)."]}}